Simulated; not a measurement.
{"material": "amorphous B₅₄Si₄₆ oxynitride with 25% N", "nominal_atomic_percent": {"B": 21.28, "N": 15.15, "O": 45.45, "Si": 18.13}, "how_its_cells_were_made": "The learned potential PET-MAD-S 1.6 cooled 6 melts of about 99 atoms (starting temperature 3500 to 4400 K) at 96 to 120 K/ps, with its pressure corrected to DFT's, to 45% of their starting temperature, and then to 300 K in a few ps. VASP, in r²SCAN+rVV10 without spin, then relaxed each glass's atoms and volume at 0 K. Springs kept the hot anions from pairing. So fast a quench leaves more disorder than a real glass has, and the composition may really crystallise or unmix.", "caution": "Some of these results are doubtful; see the notes after them.", "cell": "Number 3 of 6. One cell's values scatter about the glass's.", "atoms_in_the_cell": {"B": 21, "N": 15, "O": 45, "Si": 18}, "structure": {"method": "A learned potential's quench, last relaxed in r²SCAN+rVV10 by our DFT code.", "cubic_cell_side_angstrom": 11.031, "positions_angstrom": {"B": [[10.03, 9.07, 5.34], [1.68, 8.81, 3.8], [5.78, 0.71, 5.52], [2.68, 6.97, 5.01], [4.49, 1.17, 6.77], [1.94, 9.31, 10.94], [6.46, 9.53, 1.42], [5.79, 9.16, 8.23], [10.52, 7.75, 7.48], [1.81, 7.7, 7.25], [6.88, 2.64, 6.88], [6.71, 10.1, 3.93], [0.58, 6.16, 9.15], [3.07, 10.63, 10.74], [8.68, 4.06, 5.86], [8.53, 8.68, 8.64], [7.19, 0.66, 2.17], [1.97, 5.75, 0.28], [1.28, 10.25, 7.38], [4.85, 4.57, 1.8], [1.0, 2.62, 3.72]], "N": [[0.64, 7.18, 8.07], [6.83, 10.39, 2.52], [1.19, 3.99, 3.7], [0.57, 1.49, 4.05], [3.14, 9.33, 10.08], [2.26, 9.08, 7.47], [5.82, 1.75, 6.53], [0.47, 10.72, 8.48], [1.27, 2.4, 8.82], [7.51, 1.8, 1.78], [9.19, 9.5, 9.67], [9.14, 7.61, 7.91], [4.94, 7.98, 8.17], [9.27, 8.06, 4.61], [7.18, 9.27, 8.55]], "O": [[2.38, 4.74, 8.24], [7.47, 6.34, 3.64], [0.68, 3.94, 6.47], [1.62, 10.15, 3.75], [10.77, 8.67, 6.45], [9.82, 6.36, 2.51], [3.11, 5.2, 10.79], [2.29, 10.32, 0.83], [5.5, 6.96, 10.54], [7.56, 6.69, 1.07], [6.66, 8.84, 4.41], [5.72, 8.43, 1.69], [9.66, 3.92, 4.91], [8.2, 4.35, 1.99], [1.3, 11.0, 6.24], [10.69, 0.56, 10.55], [7.21, 2.94, 8.17], [2.91, 5.88, 4.21], [2.39, 6.84, 6.35], [5.07, 5.93, 1.89], [0.63, 8.07, 3.28], [7.93, 3.28, 10.62], [2.71, 8.21, 4.44], [10.25, 10.3, 4.83], [10.99, 4.94, 8.88], [0.08, 6.1, 4.87], [4.77, 5.31, 8.67], [3.19, 0.82, 10.21], [6.82, 9.88, 0.16], [0.65, 8.97, 10.71], [7.65, 3.17, 5.86], [8.8, 5.09, 6.77], [3.45, 1.39, 7.58], [7.58, 0.83, 9.69], [4.91, 10.25, 8.26], [3.89, 3.07, 9.55], [1.8, 5.75, 1.65], [5.75, 3.78, 1.16], [9.66, 2.14, 8.75], [4.46, 0.27, 5.68], [7.09, 6.21, 8.58], [7.16, 7.01, 6.12], [6.74, 0.16, 4.76], [1.09, 6.33, 10.42], [3.72, 4.08, 2.42]], "Si": [[5.6, 6.64, 8.97], [2.44, 4.97, 2.95], [5.96, 6.97, 1.03], [3.66, 9.14, 8.45], [10.46, 7.13, 3.78], [2.94, 1.88, 9.03], [7.66, 10.28, 9.87], [8.28, 5.91, 2.29], [10.77, 10.05, 9.92], [0.7, 0.01, 4.73], [0.97, 3.94, 8.06], [8.12, 2.32, 9.34], [7.63, 7.58, 4.68], [3.54, 4.6, 9.34], [0.15, 4.49, 5.04], [8.06, 6.42, 7.32], [7.33, 3.3, 1.11], [11.02, 1.29, 9.09]]}}, "density": {"method": "The volume that VASP's r²SCAN+rVV10 gave after the learned potential's quench.", "known_error": "It was 4% from the measured density (root mean square) in 45 oxide glasses and dense films.", "g_per_cm3": 2.06}, "thermal_conductivity": {"method": "Calculated by the harmonic theory of Allen and Feldman, in r²SCAN+rVV10 without spin, by our plane-wave PAW DFT code. That relaxed the cell's atoms again at its volume, to 0.003 eV/Å, and found its force constants by perturbation theory, at 500 eV and Γ. They were interpolated to 4×4×4 wavevectors, with the long-ranged forces of the Born charges. A mode's diffusivity sums its couplings to the others by the heat flux, and we gave that sum's delta function a Gaussian's standard deviation of 1.9 meV, which is four spacings of the lower half of the modes. The modes have Bose–Einstein statistics, and the structure is frozen at every temperature. Anharmonicity, the long free paths of sound waves, any electrons' heat and a film's interfaces are left out.", "known_error": "It usually reads low, and it failed its check on films. For about 55 bulk oxide glasses at room temperature, it gave a median 0.8 of the measured value, and 0.65 to 1.1 for eight in ten. About a quarter of those were measured as diffusivities, which we multiplied by our own heat capacities. For 19 oxide and nitride films the median was 0.8 too, but that range was 0.5 to 1.6, and it predicted the changes between one laboratory's films no better than assuming none. In–Zn and In–Ga–Zn oxides read 0.45 to 0.75, and no oxide of Hf or Zr could be checked. Other temperatures are nearly unchecked, and the cold values can be much lower still, as Si₃N₄'s was at 100 K.", "at_300_k_w_per_m_k": 0.77, "along_x_y_and_z_at_300_k_w_per_m_k": [0.704, 0.909, 0.696], "by_temperature_w_per_m_k": {"100 K": 0.356, "150 K": 0.505, "200 K": 0.617, "250 K": 0.702, "300 K": 0.77, "400 K": 0.867, "500 K": 0.932, "600 K": 0.977}}, "dielectric_response": {"method": "Perturbation theory in r²SCAN+rVV10 by our DFT code, on a shifted 2×2×2 mesh, with the ions' part from the harmonic modes at Γ. One soft mode can dominate that part in a cell.", "known_error": "These weren't themselves checked against measurements. In 356 oxide cells both constants were a median 2% above those of a method in VASP, whose static constant erred by about 25% against measured oxides. That one was 1.6 to 1.8 times too high for five of nine films with much La or Zr, and only 0.4 to 0.6 of the four highest measured constants, those of Nb₂O₅, SrTa₂O₆, LaLuO₃ and a bismuth borate.", "electronic_dielectric_constant": 2.38, "static_dielectric_constant": 3.94, "mean_born_charges_e": {"B": 2.05, "N": -1.87, "O": -1.62, "Si": 3.21}}, "notes_on_the_results": {"caution": ["In this cell, as last relaxed in r²SCAN+rVV10 by our DFT code, boron has only two neighbours within 2 Å at 2 of 21 sites. The learned potential's fast quench often leaves such atoms, which a real glass needn't have. In r²SCAN+rVV10, cells with them typically have a harmonic mode at 1,800 to 2,100 cm⁻¹, which cells without them lack."]}, "run_times": ["r²SCAN+rVV10 relaxation, perturbation theory with a field and Allen–Feldman sums in our DFT code (99 atoms): 352 s on 16 vCPUs (AMD EPYC)."]}